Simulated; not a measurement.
{"formula": "Ba5V3O12F", "space_group": "P6_3/m", "property": "point defect", "of": {"defect": "Co on V's site"}, "method": {"name": "r²SCAN supercell at one k-point, searched from several starting structures in PBEsol, corrected for its size, and set against HSE06's band edges", "program": "VASP 6.6.1, with our DFT code for the band edges and the permittivity, and pydefect 0.10.1 for the correction", "known_error": "Twenty-nine levels of Ti to Cu, nearly all in tetrahedral semiconductors, were 0.2 eV from measured ones on average, but both in gaps of over 3.5 eV were 0.8 too high; formation energies were 0.5 eV off for Schottky and Frenkel pairs, nearly all in halides, and a like calculation of neutral oxygen vacancies was 0.8 eV off."}, "notes": ["Charges from +2 to −4 were calculated, in a supercell of 84 atoms whose images lie 10.4 Å apart. There, at one mean-value k-point, away from Γ, VASP relaxed 36 defect structures with PBEsol, and then, with r²SCAN, the best at each charge that the defect held. A relaxation stops, often at its first step in the second functional, once it is predicted to gain under 4 meV more in the first or 8 meV in the second, and that gain is counted. One that runs out of steps may have up to 50 meV left. The size correction (after Kumagai and Oba) uses a static permittivity of 10.0 to 10.6 by axis.", "Only the nearest neighbours are listed, so longer bonds may be left out.", "The remaining notes are on the crystal's structure and ground state.", "In our tests on thirteen oxides of pentavalent V, the gap in r²SCAN was from 13% narrower than the measured one to 30% wider, and more often wider."], "caution": "Some of these results are doubtful; see the notes after them.", "structure": {"cell": {"a": 10.448, "c": 7.871}, "sites": [["Ba", "4f", "1/3", "2/3", 0.0006], ["Ba", "6h", 0.0151, 0.2552, 0.25], ["V", "6h", 0.4015, 0.3677, 0.25], ["O", "6h", 0.1549, 0.6739, 0.25], ["O", "6h", 0.5339, 0.1249, 0.25], ["O", "12i", 0.0918, 0.3466, 0.5765], ["F", "2a", 0, 0, 0.25]], "relaxed_in": "r²SCAN", "starting_structure": "a calculated one from the Materials Cloud three-dimensional crystals database, as copied in the data set Massive Atomic Diversity"}, "values": {"stable_charges": null, "transition_levels": null, "formation_energy_with_fermi_level_at_valence_band_top_eV": null, "formation_energy_with_fermi_level_in_mid_gap_eV": null}, "ground_state": {"method": "r²SCAN", "program": "our DFT code", "energy_above_hull_meV_per_atom": 0, "magnetic_order": "none"}, "notes_on_the_results": {"notes": ["The band edges are HSE06's, by our DFT code, 5.7 eV apart. Aligned by the mean electrostatic potential, HSE06's valence-band top lies 0.71 eV below r²SCAN's, and its conduction-band bottom 0.56 eV above r²SCAN's, whose gap is 4.41 eV with the supercell's settings. Unless it is said below, a deep level stays put while those edges move, so its depth changes by that edge's shift.", "The defect's levels aren't settled, since at a charge of +2, 0, −3 and −4 a run didn't finish or didn't settle.", "The study goes on without counting those runs of the defect, so none of the numbers below is settled. That leaves no calculated state at a charge of −3, though one there may be stable. It may lie far lower, so any formation energy below may be far too high, and any charge beyond those that were calculated is a guess. As the Fermi level rises through the gap, the defect's charge goes from +1 to 0, then −1, then −2. (+1/0) lies 1.48 eV above the valence-band top and 4.21 eV below the conduction-band bottom. (0/−1) lies 2.57 eV above the valence-band top and 3.12 eV below the conduction-band bottom. (−1/−2) lies 4.47 eV above the valence-band top and 1.22 eV below the conduction-band bottom.", "At a charge of −2, with four unpaired electrons and 76% of the atoms' spin on one Co, it has 4 O at 1.84 to 1.87 Å, where V had 4 O at 1.71 Å. At a charge of −1, with five unpaired electrons and 66% of the atoms' spin on one Co, it has 4 O at 1.79 Å, where V had 4 O at 1.71 Å. At a charge of 0, it has 4 O at 1.69 Å, where V had 4 O at 1.71 Å. At a charge of +1, with one unpaired electron and 55% of the atoms' spin on one Co, it has 4 O at 1.65 Å, where V had 4 O at 1.71 Å.", "Formation energy, not settled: 0.56 eV with the Fermi level in mid-gap (−0.64 eV at the valence-band top and −3.50 eV at the conduction-band bottom), under the conditions of growth that favour the defect most, with chemical potentials, counted from the elements at 0 K, of −2.27 eV for Co and −9.02 eV for V, in equilibrium with O₂ gas at 1000 K and 1 bar, solid BaF₂ from the Materials Project, solid Ba₂CoO₄ from the Materials Project and solid BaCoO₃ from the Materials Project. Where the energy is below zero, the defect would form until it had moved the Fermi level.", "At a charge of +1 the defect can capture an electron from the conduction-band bottom, which frees 4.21 eV. Its luminescence isn't settled, since its levels aren't, so these numbers are only for information. The atoms then move, by 2.9 amu^½ Å in mass-weighted distance, and give 0.76 eV to phonons, so the emission peaks at 3.45 eV. Of that relaxation, 0.32 eV is the correction for the cell's size, mostly for the ions' polarisation beyond it. The motion and its forces are only those within the cell. By the forces that set off that motion, the phonons' mean energy is 65 meV, and so the Huang–Rhys factor is 12. That makes the band 0.52 eV wide at half its height in the cold, and 0.57 eV at 300 K. The two states' parabolas cross 3.9 eV up, which is the classical barrier to capture without light. Any error in HSE06's gap passes into these energies.", "At a charge of +2, 0, −1, −2, −3 and −4 at least one starting structure didn't settle, or rearranged the whole cell, and is left out. Where Co has a partly filled d or f shell, its levels are less sure, since r²SCAN misplaces such a shell. The spin isn't settled, since with three unpaired electrons the charge of +1 lies only about 0.14 eV higher than with one; and with four unpaired electrons the charge of 0 lies only about 0.02 eV higher than with none."]}, "run_times": {"this_property": ["Our DFT code, r²SCAN single point (42 atoms, 3×3×3 k-mesh): 34 s on 4 vCPUs (Intel Xeon).", "Our DFT code, HSE06 single point with band energies (42 atoms, 12 k-points, bands at 2 k-points): 5.6 min on 16 vCPUs (Intel Xeon).", "Our DFT code, r²SCAN single point with band energies (42 atoms, 36 k-points, bands at 4 k-points): 8 s on 16 vCPUs (AMD EPYC).", "Our DFT code, r²SCAN DFPT Γ-point phonons, permittivity and Born charges with their ground state (42 atoms, 3×3×3 k-mesh, further k-points of its own for the field's response): 3.0 min on 16 vCPUs (AMD EPYC).", "pydefect, finite-size charge corrections, 26 runs: 1 to 4 s each on 4 vCPUs, summing to 61 s.", "Its runs, timed or not, include those on the perfect crystal, and any on an element, but not those behind its hull of competing phases."]}}